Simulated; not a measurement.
{"formula": "Sc3BiPO", "space_group": "P2_1/m", "property": "orbital make-up of the electronic states", "method": {"name": "r²SCAN, with Löwdin's projections of the states", "program": "our DFT code", "known_error": "In our tests on 61 crystals, our DFT code and VASP agreed within 0.05 eV on a centre and 1 point on a share nine times in ten, but another choice of orbitals often changes a share by 10 to 60% of itself, and typically moves a centre by 0.1 eV, or by 0.3 for an early metal's d and 0.7 for a metal's p."}, "notes": ["Our DFT code projects the states on free atoms' orbitals, made orthogonal by Löwdin's method, and our own script averages over energy, so counts and shares are approximate.", "A shell's centre is the mean energy of the middle 80% of its filled states, over all its element's atoms, and its marks are the means around their 10% and 90% points. Its count includes its share of the bonds, so a formally empty shell has one too.", "What a shell has below the lowest energy that is counted, as in the 2s bands of N, O and F, is left out, so its count can be short.", "Energies are from the Fermi level, and states are counted down to −12 eV, or −17 for Bi 6s. A shell may have gaps between its marks, so its centre is a mean and needn't be a level. Weight in a distant band can pull a mark far out, and the centre too.", "Densities of states are of both spins, and are converged to about 5%, except beside narrow peaks and in dips. Those at the Fermi level are averaged over about 0.1 eV, so beside a steep edge they take in its tail.", "The rest of the states lies in shells that aren't named, such as most elements' outer s, or in no orbital, as between the atoms. Most metals' empty p shells aren't projected on, so their neighbours' counts and shares take in part of that weight.", "The d shell of Sc is wide enough to take in part of the neighbours' states, so its weight in the filled states and at the Fermi level can be too high.", "These states are calculated without spin–orbit coupling, which would split Bi 6p."], "structure": {"cell": {"a": 8.22, "b": 3.83, "c": 8.329, "beta": 102.91}, "sites": [["Sc", "2e", 0.0698, 0.25, 0.3531], ["Sc", "2e", 0.3419, 0.25, 0.9819], ["Sc", "2e", 0.6293, 0.25, 0.3428], ["Bi", "2e", 0.6779, 0.25, 0.7213], ["P", "2e", 0.1527, 0.25, 0.6717], ["O", "2e", 0.5909, 0.25, 0.0886]], "relaxed_in": "r²SCAN", "starting_structure": "a calculated one from the Alexandria database"}, "values": {"filled_shells": {"Sc 3d": {"electrons_per_atom": 1.7, "centre_eV": -3.2, "lower_mark_eV": -7.9, "upper_mark_eV": -0.2}, "Bi 6s": {"electrons_per_atom": 1.7, "centre_eV": -11.29, "lower_mark_eV": -11.8, "upper_mark_eV": -9.9}, "Bi 6p": {"electrons_per_atom": 4.1, "centre_eV": -2.68, "lower_mark_eV": -4.5, "upper_mark_eV": -1.4}, "P 3p": {"electrons_per_atom": 4.1, "centre_eV": -3.49, "lower_mark_eV": -4.8, "upper_mark_eV": -2.4}, "O 2p": {"electrons_per_atom": 4.9, "centre_eV": -6.15, "lower_mark_eV": -7.0, "upper_mark_eV": -4.6}}, "states_at_the_fermi_level_per_eV_per_atom": 0.47, "mean_states_per_eV_per_atom_in_ranges_from_the_fermi_level": {"−1.5 to 0 eV": 0.18, "−0.3 to 0 eV": 0.48, "0 to 0.3 eV": 0.43, "0 to 1.5 eV": 0.73}, "shares_at_the_fermi_level_percent": {"Sc 3d": 82, "Bi 6p": 6, "P 3p": 2, "O 2p": 2, "the rest": 9}, "states_at_the_fermi_level_per_eV_per_atom_of_its_element": {"Sc 3d": 0.76, "Bi 6s": 0.005, "Bi 6p": 0.18, "P 3p": 0.049, "O 2p": 0.043}}, "ground_state": {"method": "r²SCAN", "program": "our DFT code", "energy_above_hull_meV_per_atom": 95, "magnetic_order": "none"}, "notes_on_the_results": {"notes": ["Within 1.5 eV of the Fermi level the density of states, per eV and atom and averaged over about 0.1 eV, is highest (1.06) at the upper end of that range. Within 1.5 eV of the Fermi level it is lowest (0.076) at −1.25 eV."]}, "run_times": {"this_property": ["Our DFT code, r²SCAN single point with density of states (12 atoms, 225 k-points, 1,088-point k-mesh for the density of states): 1.9 min on 16 vCPUs (Intel Xeon)."]}}